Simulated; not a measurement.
{"formula": "Ba3SiO", "space_group": "Pnma", "property": "surface energy and band edges", "of": {"face": "(0 0 1)", "termination": "2 Ba, with Ba at 1.07 Å beneath it as cut"}, "method": {"name": "r²SCAN+rVV10 on a slab, with HSE06 for the band edges that are marked so", "program": "dft", "known_error": "In our tests on ten faces, ionisation energies were on average 0.4 eV off in HSE06 and 0.8 in r²SCAN, and up to 1.1 and 1.7 too low (MgO), and seven faces' affinities 0.3 and 0.4 eV off on average, and up to 0.9 and 1.2; the surface energy is untested."}, "notes": ["The band edges are the crystal's own, and leave out the face's states in the gap.", "The cut breaks 7.4 Ba–Si (3.30 to 3.62 Å) and 4.9 Ba–O (2.72 Å) bonds per nm², for the two new faces together.", "The slab is bare and stoichiometric. A learned potential (PET-OMat) chose its cut and starting positions, from which r²SCAN+rVV10 relaxed it, with its middle held. A reconstruction may have been missed."], "caution": "The crystal's structure or ground state is in some doubt; see the notes after the results.", "structure": {"cell": {"a": 7.574, "b": 10.689, "c": 7.505}, "sites": [["Ba", "4c", 0.0147, 0.25, 0.0726], ["Ba", "8d", 0.2161, 0.0378, 0.7153], ["Si", "4c", 0.4698, 0.25, 0.9904], ["O", "4a", 0, 0, 0]], "relaxed_in": "r²SCAN+rVV10", "starting_structure": "a calculated one from the Materials Project", "slab": {"atoms": 60, "thickness_A": 22.5, "surface_cell": {"a": 7.57, "b": 10.69, "gamma": 90.0}}}, "values": {"surface_energy_J_per_m2": 0.61, "ionisation_energy_eV": 1.86, "electron_affinity_eV": 1.44, "ionisation_energy_hse06_eV": 1.78, "electron_affinity_hse06_eV": 1.18, "gap_at_face_eV": 0.31, "empty_surface_states_below_conduction_bottom_eV": 0.1, "tensile_surface_stress_averaged_over_directions_N_per_m": 0.8, "outer_atoms_move_out_from_slab_middle_A": {"Ba": -0.22}}, "ground_state": {"method": "r²SCAN+rVV10", "program": "dft", "energy_above_hull_meV_per_atom": 0, "magnetic_order": "none"}, "notes_on_the_results": {"notes": ["The remaining notes are on the crystal's structure and ground state.", "In r²SCAN+rVV10, a gap as narrow as this crystal's is often half the real one, or less."]}, "run_times": {"this_property": ["The learned potential PET-OMat, first guess at the structure, which DFT may not use (20 atoms): 7 s on 4 vCPUs (Intel Xeon).", "The learned potential PET-OMat, screening and relaxations of candidate slabs, 3 runs (at most 128 atoms): from 52 s (1 face) to 7.8 min (12 faces) on 16 vCPUs (AMD EPYC), summing to 9.8 min.", "r²SCAN+rVV10 relaxation in a fixed cell, 7 runs (cell with vacuum): from 38 s (40 atoms, 9 k-points, 6 steps) to 4.2 min (80 atoms, 15 k-points, 5 steps) on 16 vCPUs (AMD EPYC), summing to 11 min.", "r²SCAN+rVV10 single point, 19 runs: from 7 s (20 atoms, 60 k-points) to 6.6 min (80 atoms, 32 k-points, cell with vacuum) on 16 vCPUs (AMD EPYC), summing to 24 min.", "r²SCAN+rVV10 single point with band energies, 3 runs (cell with vacuum): from 1.9 min (60 atoms, 12 k-points, bands at 14 k-points) to 8.7 min (80 atoms, 32 k-points, bands at 17 k-points) on 16 vCPUs (AMD EPYC), summing to 13 min.", "r²SCAN+rVV10 single point with band energies, 2 runs (20 atoms, bands at 1 k-point): 14 s (24 k-points) and 17 s (32 k-points) on 4 vCPUs (AMD EPYC).", "HSE06 single point with band energies (20 atoms, 24 k-points, bands at 1 k-point): 27 s on 32 vCPUs (AMD EPYC).", "HSE06 single point, 3 runs (40 atoms, 6 k-points, cell with vacuum): 24 to 42 min each on 16 vCPUs (AMD EPYC), summing to 1.7 h.", "Together these used 42 vCPU-hours.", "These runs were for 4 cuts of its faces together."]}}